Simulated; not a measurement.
{"formula": "MgCu4Au", "space_group": "F-43m", "property": "electric field gradients and quadrupole couplings", "method": {"name": "r²SCAN", "program": "dft", "known_error": "In our tests on 74 crystals, 83 quadrupole couplings of various elements lay typically 10% from the measured ones, and within 25% four times in five, though small ones can be far off."}, "notes": ["The gradients are for atoms at rest. Vzz is the tensor's principal value of largest size. A coupling is the size of eQVzz/h, for the isotope's tabulated quadrupole moment Q (Stone, IAEA, INDC(NDS)-0833, 2021).", "Spin–orbit coupling is left out, which can move the gradients at and beside Au. In our tests it moved some heavy elements' by next to nothing, and Bi's in Bi₂Se₃ by over half."], "values": {"sites": {"Mg": {"Vzz_1e21_V_per_m2": 0.0}, "Cu": {"Vzz_1e21_V_per_m2": -5.06, "asymmetry": 0.0, "Vzz_axis": "along ⟨111⟩", "isotope": "63Cu", "quadrupole_coupling_size_MHz": 26.9, "highest_NQR_line_MHz": 13.5}, "Au": {"Vzz_1e21_V_per_m2": 0.0}}}, "structure": {"cell": {"a": 6.879}, "sites": [["Mg", "4a", 0, 0, 0], ["Cu", "16e", 0.625, 0.625, 0.625], ["Au", "4c", 0.25, 0.25, 0.25]], "relaxed_in": "r²SCAN", "starting_structure": "a calculated one from the Alexandria database"}, "ground_state": {"method": "r²SCAN", "program": "dft", "energy_above_hull_meV_per_atom": 65, "magnetic_order": "none"}, "notes_on_the_results": {"notes": ["Among the atoms of Cu, Vzz lies along 4 different directions.", "By Löwdin's projections, Cu's d orbitals hold 9.82 electrons, and dxy + dx²−y² − (dxz + dyz)/2 − dz² is +0.03, with z along the axis of Vzz. These counts move charge from anions to cations, so they compare only between sites with like neighbours, and to about 0.03 electron. A positive imbalance makes Vzz more positive, but uneven p orbitals, which aren't counted, often outweigh it."]}, "run_times": {"this_property": ["r²SCAN single point with electric field gradients, 2 runs (6 atoms): 14 s (13×13×13 k-mesh) and 23 s (17×17×17 k-mesh) on 4 vCPUs (AMD EPYC).", "r²SCAN single point (6 atoms, 10×10×10 k-mesh): 13 s on 4 vCPUs (AMD EPYC).", "Together these used 3.3 vCPU-minutes."]}}